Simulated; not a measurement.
{"formula": "Y5Cu2Te", "space_group": "I4/mcm", "property": "electric field gradients and quadrupole couplings", "method": {"name": "r²SCAN", "program": "dft", "known_error": "In our tests on 74 crystals, 83 quadrupole couplings of various elements lay typically 10% from the measured ones, and within 25% four times in five, though small ones can be far off."}, "notes": ["The gradients are for atoms at rest. Vzz is the tensor's principal value of largest size. A coupling is the size of eQVzz/h, for the isotope's tabulated quadrupole moment Q (Stone, IAEA, INDC(NDS)-0833, 2021). A site's number counts its element's sites in the structure's order.", "Spin–orbit coupling is left out, which can move the gradients at and beside Te. In our tests it moved some heavy elements' by next to nothing, and Bi's in Bi₂Se₃ by over half."], "caution": "Some of these results are doubtful; see the notes after them.", "values": {"sites": {"Y1": {"Vzz_1e21_V_per_m2": 13.8, "asymmetry": 0.0}, "Y2": {"Vzz_1e21_V_per_m2": -2.79, "asymmetry": 0.8}, "Cu": {"Vzz_1e21_V_per_m2": 3.17, "asymmetry": 0.55, "Vzz_axis": "along c", "isotope": "63Cu", "quadrupole_coupling_size_MHz": 16.8, "highest_NQR_line_MHz": 8.84}, "Te": {"Vzz_1e21_V_per_m2": -2.03, "asymmetry": 0.0}}}, "structure": {"cell": {"a": 7.982, "c": 12.758}, "sites": [["Y", "4c", 0, 0, 0], ["Y", "16l", 0.1532, 0.6532, 0.1384], ["Cu", "8h", 0.3662, 0.8662, 0], ["Te", "4a", 0, 0, 0.25]], "relaxed_in": "r²SCAN", "starting_structure": "a calculated one from the Alexandria database"}, "ground_state": {"method": "r²SCAN", "program": "dft", "energy_above_hull_meV_per_atom": 13, "magnetic_order": "none"}, "notes_on_the_results": {"notes": ["By Löwdin's projections, Cu's d orbitals hold 9.65 electrons, and dxy + dx²−y² − (dxz + dyz)/2 − dz² is −0.01, with z along the axis of Vzz. These counts move charge from anions to cations, so they compare only between sites with like neighbours, and to about 0.03 electron. A positive imbalance makes Vzz more positive, but uneven p orbitals, which aren't counted, often outweigh it.", "At Y1, Y2 and Te, a coarser mesh of k-points may change the gradient by up to a quarter, or by 0.04 × 10²¹ V/m² where it is small."]}, "run_times": {"this_property": ["r²SCAN single point with electric field gradients (16 atoms, 8×8×8 k-mesh): 19 s on 16 vCPUs (AMD EPYC).", "r²SCAN single point with electric field gradients (16 atoms, 245 k-points): 31 s on 4 vCPUs (AMD EPYC).", "r²SCAN single point (16 atoms, 245 k-points): 41 s on 4 vCPUs (AMD EPYC).", "Together these used 9.9 vCPU-minutes."]}}